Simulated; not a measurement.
{"formula": "CuGaSe2", "space_group": "I-42d", "property": "sound speeds, the Debye temperature, and rough estimates of the thermal conductivity", "method": {"name": "Christoffel's equation for sound, starting from the crystal as relaxed in RPBE", "program": "dft", "run_in": "RPBE", "by_quantity": ["Debye temperature, longitudinal speed of sound, transverse speed of sound: RPBE, from the elastic constants"], "in_general": "The elastic constants, from strained cells in the ground state's own method, give the speeds and the Debye temperature. Cahill's model gives the conductivity of a glass, and Slack's formula a rough one for the crystal, with no scattering calculated and the anharmonicity guessed from Poisson's ratio. In our test on 51 measured crystals, with r²SCAN's elastic constants, Slack's was typically off by a factor of 2.6, either way. The ground state's own program gives the stresses. Our own scripts fit the elastic constants to them, and apply the published formulas."}, "values": {"longitudinal_sound_speed_of_a_polycrystal_in_km/s": 4.16, "shear_sound_speed_of_a_polycrystal_in_km/s": 2.31, "Debye_mean_of_the_sound_speeds_in_km/s": 2.54, "highest_sound_speed_in_any_direction_in_km/s": 4.45, "lowest_sound_speed_in_any_direction_in_km/s": 1.84, "acoustic_impedance_of_a_polycrystal_in_MRayl": 21.4, "Debye_temperature_from_the_elastic_constants_in_K": 264, "least_lattice_thermal_conductivity_at_300_K_by_Cahill's_model_in_W/(m_K)": 0.56, "lattice_thermal_conductivity_at_300_K_by_Slack's_formula_in_W/(m_K)": null}, "structure": {"cell": {"a": 5.746, "c": 11.392}, "sites": [["Cu", "4a", 0, 0, 0], ["Ga", "4b", 0, 0, 0.5], ["Se", "8d", 0.2455, 0.25, 0.125]], "relaxed_in": "RPBE", "starting_structure": "a measured one from the Crystallography Open Database"}, "notes_on_the_results": {"notes": ["Sound, from the elastic constants by the DFT code's RPBE: in a polycrystal 4.16 km/s lengthwise and 2.31 in shear, from a bulk modulus of 52.5 GPa, a shear modulus of 27.4 GPa and a density of 5.14 g/cm³. Its acoustic impedance is 21.4 MRayl.", "The three waves' speeds in km/s are 3.84, 2.69 and 2.68 along a; 3.84, 2.68 and 2.68 along c. Over all directions they range from 1.84 to 4.45.", "Debye temperature: 264 K, from a mean speed of 2.54 km/s, which is over the single crystal's directions and weights the slowest waves most.", "Cahill's model gives 0.56 W/(m K) at 300 K for the conductivity that its lattice would have as a glass, which is roughly the least that it could have.", "In RPBE it is a metal, whose electrons carry and scatter heat, so Slack's estimate is left out."]}, "run_times": {"this_calculation": ["RPBE relaxation in a fixed cell for the elastic constants, 4 runs (8 atoms, 12×12×12 k-mesh): from 57 s (5 steps) to 4.4 min (6 steps) on 16 vCPUs, summing to 10 min."]}}